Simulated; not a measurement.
{"formula": "Y2Ti4O11", "space_group": "C2/c", "property": "band gap under pressure", "method": {"name": "r²SCAN, from cells of slightly less and more volume with the shape and atoms relaxed, at 0 K", "program": "dft", "known_error": "In our tests of r²SCAN on nine mostly stiff crystals without moments, the gap's dE/d ln V was on average 1.0 eV from the measured one and its dE/dP 7 meV per GPa, though a soft crystal's error per GPa can be many times that."}, "notes": ["The remaining notes are on the crystal's structure and ground state.", "In a wide-gap oxide of Ti, V, Nb, Ta, Mo or W, the gap in r²SCAN is typically 0 to 15% below the measured edge of absorption, by our tests."], "caution": "Some of these results are doubtful; see the notes after them.", "structure": {"cell": {"a": 13.288, "b": 5.041, "c": 12.508, "beta": 109}, "sites": [["Y", "8f", 0.197, 0.0093, 0.095], ["Ti", "8f", 0.0308, 0.4486, 0.9027], ["Ti", "8f", 0.1134, 0.0583, 0.3104], ["O", "4e", 0, 0.3473, 0.25], ["O", "8f", 0.0467, 0.1384, 0.6664], ["O", "8f", 0.0698, 0.3452, 0.0568], ["O", "8f", 0.1398, 0.2682, 0.4442], ["O", "8f", 0.1621, 0.2381, 0.9018], ["O", "8f", 0.2223, 0.1817, 0.2762]], "relaxed_in": "r²SCAN", "starting_structure": "a guess, made by putting other elements into another crystal's structure, and relaxing or resizing it with learned potentials"}, "values": {"gap_slope_with_pressure_meV_per_GPa": null, "gap_slope_with_log_volume_eV": null, "least_direct_gap_slope_with_log_volume_eV": null, "hydrostatic_bulk_modulus_GPa": 135}, "ground_state": {"method": "r²SCAN", "program": "dft", "energy_above_hull_meV_per_atom": 3, "band_gap_eV": 3.65, "magnetic_order": "none"}, "notes_on_the_results": {"notes": ["With 2% less and more volume (steps of 0.02 in ln V), and the shape and atoms relaxed, the pressure changes by +3.05 and −2.35 GPa, which is a bulk modulus of 135 GPa. Each 1% of volume changes a by 0.66%, b by 0.09% and c by 0.36%, and the angles too.", "The r²SCAN gap changes by +4 meV when squeezed and by −21 meV when stretched. Those make no single slope. The squeezed side alone gives a dE/d ln V of −0.19 eV and the stretched side −1.04, and neither counts as a result.", "The least direct gap changes by +4 meV when squeezed and by −21 meV when stretched. Those make no single slope. The squeezed side alone gives a dE/d ln V of −0.19 eV and the stretched side −1.04, and neither counts as a result."]}, "run_times": {"this_property": ["r²SCAN relaxation in a fixed cell, 9 runs (34 atoms, 120 k-points): from 51 s (5 steps) to 92 s (6 steps) on 16 vCPUs (AMD EPYC), summing to 9.7 min.", "r²SCAN single point with band energies, 3 runs (34 atoms, 30 k-points, bands at 26 k-points): 10 to 15 s each on 16 vCPUs (AMD EPYC), summing to 36 s.", "Together these used 2.7 vCPU-hours."]}}